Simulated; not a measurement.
{"formula": "RbBS3", "space_group": "P2_1/c", "property": "point defect", "of": {"defect": "Rb vacancy"}, "method": {"name": "HSE06 supercell at one k-point, with the atoms held where r²SCAN left them after a search in PBEsol, and corrected for its size", "program": "VASP 6.6.1, with our DFT code for the band gap and the permittivities, and pydefect 0.10.1 for the correction", "known_error": "This sort of defect wasn't checked systematically, but donors' levels deeper than 0.1 eV were 0.3 eV from measured ones on average, and anion vacancies' 0.5 eV; it binds localised holes less deeply than our study in r²SCAN, by up to 2 eV in the widest gaps."}, "notes": ["Charges from +3 to −1 were calculated, in a supercell of 60 atoms whose images lie 10.3 Å apart. There, at one mean-value k-point, away from Γ, VASP relaxed eight defect structures with PBEsol, and then, with r²SCAN, the best at each charge that the defect held. A relaxation stops, often at its first step in the second functional, once it is predicted to gain under 4 meV more in the first or 8 meV in the second, and that gain is counted. One that runs out of steps may have up to 50 meV left. The size correction (after Kumagai and Oba) uses a static permittivity of 5.9 to 9.0 by axis.", "The remaining notes are on the crystal's structure and ground state.", "The gap in r²SCAN is typically 20 to 30% too narrow, by our tests."], "caution": "Some of these results are doubtful; see the notes after them.", "values": {"host_band_gap_eV": 3.47, "stable_charges": [0, -1], "further_charges_may_be_stable": true, "transition_levels": [{"charges": "0/-1", "above_valence_band_eV": null, "below_conduction_band_eV": null}]}, "structure": {"cell": {"a": 7.128, "b": 11.925, "c": 5.83, "beta": 105.04}, "sites": [["Rb", "4e", 0.2412, 0.0802, 0.2976], ["B", "4e", 0.2084, 0.7317, 0.1839], ["S", "4e", 0.0557, 0.6962, 0.8731], ["S", "4e", 0.31, 0.5972, 0.348], ["S", "4e", 0.4337, 0.6772, 0.6689]], "relaxed_in": "r²SCAN", "starting_structure": "a measured one from the Crystallography Open Database"}, "ground_state": {"method": "r²SCAN", "program": "our DFT code", "energy_above_hull_meV_per_atom": 0, "magnetic_order": "none"}, "notes_on_the_results": {"notes": ["VASP then ran HSE06 on two of the defect's structures and on the perfect cell, with the atoms held. Those are the states that were stable in r²SCAN or might become so, and the hybrid hasn't tested any other charge. The valence-band top is the perfect cell's highest level, moved by r²SCAN's step from its k-point to the true top, and the gap of 3.5 eV is HSE06's by our DFT code.", "As the Fermi level rises through the gap, the defect's charge goes from 0 to −1. (0/−1) isn't settled: at a charge of 0, the study in r²SCAN, with self-interaction taken out, traps its hole, and the hybrid binds it less than that study does, and by under 0.6 eV if at all, on a structure from that study. It isn't known whether the defect can turn positive.", "Counting from the valence-band top, the study from r²SCAN's energies, in the same gap, has (0/−1) at 0.89 eV. That study's energy at a charge of 0 isn't plain r²SCAN's, whose self-interaction tends to spread a carrier. The trapped hole's energy is taken from its orbital, as calculated in the same structure without that carrier.", "At a charge of −1, its 10 nearest S (at first 3.39 to 3.80 Å away) move about 0.05 Å outwards, and its nearest B (at first 3.71 Å away) moves about 0.05 Å outwards.", "With self-interaction taken out, the study in r²SCAN traps a hole 0.89 eV from the valence-band top, at a charge of 0. Methods can differ by half an eV or more on such a carrier, even on one structure.", "These further numbers aren't settled. A state at a charge of 0 isn't counted, since a carrier is bound less than in r²SCAN with its self-interaction taken out. If it is counted, then by HSE06's own states, at 0 and −1, (0/−1) lies 0.41 eV above the valence-band top.", "No starting structure put a second hole into the first one's distortion, so a state with two may lie lower than any here, which would deepen its level or add one.", "HSE06 often makes so wide a gap too narrow, by a few tenths of an eV or, in the widest, by over 2 eV, so levels may lie further from one edge or both than is given, and one just inside the true gap may be missed."]}, "run_times": {"this_property": ["Our DFT code, r²SCAN single point (20 atoms, 24 k-points): 10 s on 4 vCPUs (Intel Xeon).", "Our DFT code, HSE06 single point with band energies (20 atoms, 24 k-points, bands at 4 k-points): 93 s on 32 vCPUs (AMD EPYC).", "Our DFT code, r²SCAN single point with band energies (20 atoms, 40 k-points, bands at 4 k-points): 23 s on 4 vCPUs (AMD EPYC).", "Our DFT code, r²SCAN DFPT Γ-point phonons, permittivity and Born charges with their ground state (20 atoms, 40 k-points, further k-points of its own for the field's response): 43 s on 16 vCPUs (AMD EPYC).", "pydefect, finite-size charge corrections, 24 runs: 2 to 4 s each on 4 vCPUs, summing to 63 s.", "Its runs, timed or not, include those on the perfect crystal, and the semilocal search for the defect's structures."]}}